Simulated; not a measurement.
{"formula": "Y4CuS2", "space_group": "Cmcm", "property": "optical response and colour of a metal", "method": {"name": "r²SCAN", "program": "dft", "known_error": "In our tests on 21 metals, its reflectance near 633 nm missed the measured one by 4 percentage points in the median, but by 19 to 28 in copper, TiN and AuAl₂, and in an earlier test by 38 in VN."}, "notes": ["The spectrum is that of independent particles, without local fields or spin–orbit coupling. The free electrons' damping isn't calculated, but taken as 0.1 eV. The transitions between bands are smeared by 0.1 eV, and their lifetimes, which would smooth peaks and dips, are left out.", "A reflectance is a flat surface's at normal incidence, and the colour is that of its mirror reflection in daylight. They and ε are means over polarisations. The film is free-standing and has that mean ε, and the sunlight is AM1.5G. The sphere is far smaller than the wavelength, and a value for a range is a mean over photon energy.", "The lowest plasmon is taken as the first energy at which ε₁ rises through zero with an ε₂ under 2, or under 5 if that zero is sharp. The strongest peak of energy loss can lie far higher. Over 8 eV ε₁ often grazes zero, so the plasmon can be many eV wide, and another zero could have counted. Its energy hasn't been tested against measurement."], "structure": {"cell": {"a": 3.864, "b": 12.677, "c": 13.533}, "sites": [["Y", "4a", 0, 0, 0], ["Y", "4c", 0, 0.4473, 0.25], ["Y", "8f", 0, 0.276, 0.6231], ["Cu", "4c", 0, 0.113, 0.25], ["S", "8f", 0, 0.3625, 0.0607]], "relaxed_in": "r²SCAN", "starting_structure": "a guess, made by putting other elements into another crystal's structure, and relaxing or resizing it with learned potentials"}, "values": {"unscreened_plasma_energy_of_free_electrons_eV": 2.12, "least_unscreened_plasma_energy_over_polarisations_eV": 1.6, "polarisation_of_plasmon_and_onset": "along a", "lowest_plasmon_eV": 12.96, "interband_onset_eV": null, "reflectance_percent": {"450 nm": 33, "550 nm": 37, "633 nm": 41, "650 nm": 43}, "permittivity_at_633_nm": {"ε1": -0.19, "ε2": 7.8}, "interband_ε2": {"0.5 eV": 44, "0.75 eV": 30, "1 eV": 27, "1.25 eV": 21, "1.5 eV": 15, "2 eV": 7.8, "3 eV": 5.8, "5 eV": 6.1}, "plasmonic_quality_−ε1/ε2_at_633_nm": 0.02, "colour_CIELAB": {"L*": 67, "a*": 1, "b*": 5, "C*": 5}, "sunlight_absorbed_by_an_opaque_piece_percent": 52, "daylight_through_a_10_nm_film_percent": 47, "width_of_hyperbolic_range_eV": 0.0, "absorption_of_a_small_sphere_in_water_um2_per_um3": {"400 to 700 nm": 26, "700 to 1350 nm": 8.6}, "mean_interband_ε2_from_800_to_2500_nm": 26}, "ground_state": {"method": "r²SCAN", "program": "dft", "energy_above_hull_meV_per_atom": 8, "magnetic_order": "none"}, "notes_on_the_results": {"notes": ["The free electrons' plasma energy is 2.12 eV (2.9 along a, 1.6 along b and 1.6 along c). The plasmon is given for light polarised along a, where the crystal conducts best. That polarisation's ε₁ first rises through zero at 2.05 eV, but with an ε₂ of 8.9 that is too damped to count as a plasmon. The lowest zero that is sharp, or has little loss, is the plasmon at 12.96 eV.", "For light polarised along a, the ε₂ of the transitions between bands is already over 1 at 0.3 eV, the lowest energy that is looked at, so no onset is given. A clear window, in which it stays under 1 just above the plasmon, is looked for only where the plasmon lies under 5 eV.", "At 633 nm, by axis, ε is −0.53 + 8.5i along a, −2.4 + 5.8i along b and 2.4 + 9.0i along c. Depending on the polarisation, it reflects 41% along a, 45% along b and 36% along c, a contrast of 9 points.", "Between 0.5 and 5 eV, a small sphere of it in water absorbs with its most prominent peak at 2.79 eV, where its cross-section for each volume is 31 μm² per μm³ and ε is −0.46 + 4.8i for the polarisation that absorbs most. By 5 eV that cross-section has risen further, to 50. The sphere's plasmon needs ε₁ near −3.5 and a small ε₂.", "From 0.3 eV, the lowest energy that is looked at, to 1.46 eV, ε₁ is negative for one polarisation and positive for another, and that is the widest of several such stretches. But to count as hyperbolic it has to be larger in size than ε₂ in both, and no such range is 0.05 eV wide. Within that stretch it comes nearest at 0.80 eV, where ε is −13 + 35i along a, −5.2 + 30i along b and 15 + 22i along c."]}, "run_times": {"this_property": ["r²SCAN single point with independent-particle optics (14 atoms, 192 k-points, 211 bands, k·p interpolation between the k-points): 4.5 min on 4 vCPUs (AMD EPYC)."]}}